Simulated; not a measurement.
{"material": "amorphous Hf₅₅Al₄₅ oxide", "family": "amorphous high-κ oxides", "design": {"base": "Al", "second": "Hf", "second_percent": 55, "third": null, "third_percent": 0, "fourth": null, "fourth_percent": 0, "nitrogen": 0}, "nominal_atomic_percent": {"Al": 16.22, "Hf": 19.82, "O": 63.96}, "method": "One cell of this glass, which learned potentials quenched from the melt and DFT then relaxed. One cell's values scatter about the glass's. Springs kept the hot anions from pairing. So fast a quench leaves more disorder than a real glass has, and the composition may really crystallise or unmix. VASP then calculated the cells in r²SCAN+rVV10 at one k-point, without spin. A cell counts as relaxed if no force is over 0.15 eV/Å. A learned potential proposes how the ions follow a strain or a field, and directions in which it slides are pinned. That can leave one cell's modulus a fifth too high. The moduli are Voigt's averages, an upper bound. Neighbours are counted within 1.32 times the cation's usual distance to its three nearest anions, and their means are over the cations. The mean bond length averages each kind of bond's median. The formation energy is from the elements' crystals and molecules, whose runs had their own cutoff and k-meshes, with no correction. The electrons' responses are plain r²SCAN's. The spectrum is of independent electrons on a finer mesh, with the empty bands raised by HSE06's shift. Tauc's line is fitted where α is 30,000 to 200,000 per cm, and no gap is given where it ends well below the cells' lowest transitions. The index is at 633 nm, from ε∞ in a finite field, with that spectrum's dispersion.", "check_against_measurements": {"summary": "Against measurements on dense films and bulk glasses of oxides and oxynitrides, this method's mean error, and its root-mean-square error in a change, were: density 1% low and 5% (45 cases); Young's modulus 18% low and 21% (29 cases); index 1% high and 3% (34 cases); dielectric constant κ 3% low and 37% (76 cases); Tauc gap 13% low and 23% (31 cases, and 1 with no value). Over amorphous materials of all sorts, they were 1% high and 2% for 50 bond lengths, and 1% high and 13% for 53 coordination numbers. No formation energy or thermal conductivity was compared.", "properties": {"density": {"bar": "met", "least_change_taken_as_resolved": "12%"}, "Young's modulus": {"bar": "missed, with an error in a change of 21% (23% among films), against a bar of 11% and 64% for predicting no change", "least_change_taken_as_resolved": "26%"}, "refractive index": {"bar": "missed, with an error in a change of 4.1% among films, against a bar of 3.5% and 19% for predicting no change", "least_change_taken_as_resolved": "7%"}, "dielectric constant κ": {"bar": "missed, with an error in a change of 37% (45% among films), against a bar of 15% and 90% for predicting no change", "least_change_taken_as_resolved": "57%"}, "Tauc gap": {"bar": "missed, with an error in a change of 23%, against a bar of 9% and 39% for predicting no change", "least_change_taken_as_resolved": "26%"}, "mean bond length": {"bar": "missed, with an error in a change of 2.7% among films, against a bar of 2% and 22% for predicting no change", "least_change_taken_as_resolved": "4%"}, "mean coordination number": {"bar": "missed, with an error in a change of 13% (15% among films), against a bar of 10% and 69% for predicting no change", "least_change_taken_as_resolved": "17%"}}}, "atoms_in_the_cell": {"Al": 16, "Hf": 20, "O": 64}, "density_g_per_cm3": 7.082, "youngs_modulus_gpa": 167.965, "mean_coordination": 5.694, "mean_bond_length_angstrom": 2.0, "formation_energy_ev_per_atom": -3.499, "bulk_modulus_gpa": 130.53, "shear_modulus_gpa": 65.329, "failures": [], "structure_from_the_learned_potential": {"cubic_cell_side_angstrom": 10.578, "positions_angstrom": {"Al": [[1.22, 7.037, 6.011], [9.927, 9.695, 5.503], [9.945, 2.823, 9.268], [2.646, 7.689, 8.584], [7.369, 8.813, 6.932], [10.395, 2.009, 6.545], [7.783, 3.315, 4.471], [5.515, 8.268, 3.077], [6.839, 6.112, 5.0], [6.519, 0.725, 2.336], [2.474, 2.041, 5.874], [9.189, 10.193, 8.335], [9.421, 5.024, 6.939], [8.683, 5.525, 10.296], [9.996, 7.48, 8.608], [1.285, 1.705, 0.915]], "Hf": [[6.448, 5.555, 1.937], [4.094, 10.563, 4.412], [5.621, 0.481, 8.146], [2.847, 6.061, 2.975], [3.701, 3.0, 2.28], [7.202, 0.662, 5.262], [2.807, 2.681, 8.933], [8.845, 0.433, 0.594], [4.786, 3.682, 5.383], [3.489, 5.394, 9.928], [6.521, 3.199, 10.293], [4.409, 7.345, 6.262], [0.92, 9.149, 3.201], [6.348, 8.989, 10.38], [1.072, 8.552, 0.204], [10.452, 2.077, 3.53], [8.623, 7.896, 1.816], [9.854, 5.605, 3.754], [1.967, 10.316, 7.725], [3.669, 10.484, 0.914]], "O": [[4.931, 9.021, 1.504], [9.376, 1.147, 9.305], [7.456, 1.716, 3.474], [2.133, 6.943, 10.152], [2.7, 10.087, 3.066], [7.508, 9.803, 1.674], [1.031, 7.218, 7.773], [4.727, 1.109, 2.254], [3.019, 8.658, 7.089], [9.744, 7.188, 10.476], [7.618, 0.077, 7.346], [0.178, 9.313, 9.067], [0.714, 8.579, 5.238], [9.864, 3.395, 7.561], [10.154, 1.577, 1.545], [4.549, 3.694, 9.587], [5.559, 3.699, 1.544], [6.065, 8.929, 8.339], [1.594, 10.473, 0.86], [6.904, 7.384, 0.797], [8.22, 9.475, 5.282], [10.369, 0.082, 4.015], [6.868, 5.193, 10.44], [6.704, 4.661, 3.773], [9.272, 3.685, 3.502], [3.743, 2.063, 4.434], [3.065, 4.813, 1.304], [7.225, 1.588, 0.841], [3.769, 4.409, 3.75], [8.806, 3.74, 10.189], [2.696, 9.257, 9.561], [1.827, 7.75, 2.064], [2.561, 0.255, 5.814], [8.183, 9.594, 9.813], [7.036, 7.257, 3.438], [0.927, 2.545, 5.203], [5.359, 0.251, 6.115], [2.724, 6.581, 5.201], [10.556, 5.802, 5.761], [10.354, 0.144, 6.899], [6.066, 10.167, 3.73], [1.017, 5.279, 3.172], [1.688, 2.403, 2.532], [4.44, 8.458, 4.523], [3.108, 1.92, 0.42], [6.485, 2.707, 5.605], [8.639, 5.773, 1.8], [5.259, 5.562, 5.754], [3.533, 3.15, 6.813], [8.983, 1.965, 5.4], [9.852, 7.613, 3.382], [4.783, 6.641, 2.461], [9.138, 5.885, 8.458], [6.518, 7.523, 6.128], [3.582, 0.816, 8.305], [8.994, 8.464, 7.528], [10.097, 9.323, 1.495], [4.05, 6.639, 8.306], [1.438, 1.81, 7.52], [2.163, 4.545, 8.892], [0.949, 2.541, 9.979], [5.232, 0.095, 10.175], [6.45, 2.158, 8.628], [8.214, 5.07, 5.607]]}}, "structure_relaxed_by_dft": {"cubic_cell_side_angstrom": 10.562, "positions_angstrom": {"Al": [[1.23, 7.022, 6.02], [9.907, 9.659, 5.51], [9.922, 2.823, 9.262], [2.662, 7.682, 8.59], [7.367, 8.798, 6.913], [10.375, 2.008, 6.532], [7.771, 3.314, 4.461], [5.508, 8.264, 3.071], [6.826, 6.098, 4.987], [6.509, 0.728, 2.317], [2.465, 2.035, 5.863], [9.181, 10.177, 8.323], [9.403, 5.014, 6.935], [8.664, 5.527, 10.301], [9.991, 7.471, 8.598], [1.278, 1.707, 0.918]], "Hf": [[6.428, 5.544, 1.924], [4.087, 10.558, 4.382], [5.612, 0.483, 8.124], [2.843, 6.057, 2.989], [3.684, 2.996, 2.282], [7.196, 0.66, 5.241], [2.791, 2.685, 8.916], [8.836, 0.422, 0.59], [4.769, 3.676, 5.387], [3.508, 5.388, 9.926], [6.511, 3.193, 10.269], [4.424, 7.348, 6.267], [0.906, 9.14, 3.205], [6.331, 8.969, 10.356], [1.061, 8.53, 0.213], [10.418, 2.074, 3.523], [8.6, 7.888, 1.823], [9.838, 5.597, 3.766], [1.961, 10.298, 7.705], [3.648, 10.466, 0.892]], "O": [[4.923, 9.007, 1.492], [9.37, 1.141, 9.296], [7.469, 1.707, 3.452], [2.159, 6.938, 10.159], [2.694, 10.069, 3.048], [7.487, 9.783, 1.655], [1.046, 7.207, 7.781], [4.718, 1.102, 2.259], [3.021, 8.647, 7.087], [9.747, 7.182, 10.464], [7.613, 0.075, 7.335], [0.182, 9.304, 9.053], [0.716, 8.557, 5.239], [9.846, 3.39, 7.555], [10.13, 1.582, 1.542], [4.535, 3.667, 9.581], [5.554, 3.682, 1.536], [6.054, 8.91, 8.306], [1.569, 10.462, 0.857], [6.892, 7.366, 0.791], [8.202, 9.45, 5.262], [10.347, 0.081, 4.026], [6.84, 5.193, 10.408], [6.693, 4.658, 3.762], [9.254, 3.689, 3.49], [3.732, 2.07, 4.429], [3.062, 4.81, 1.315], [7.206, 1.574, 0.824], [3.778, 4.407, 3.746], [8.782, 3.738, 10.185], [2.707, 9.249, 9.567], [1.82, 7.737, 2.079], [2.562, 0.249, 5.795], [8.172, 9.566, 9.79], [7.026, 7.245, 3.428], [0.922, 2.54, 5.188], [5.351, 0.252, 6.093], [2.728, 6.571, 5.202], [10.545, 5.792, 5.766], [10.334, 0.146, 6.886], [6.065, 10.146, 3.707], [1.019, 5.271, 3.182], [1.684, 2.394, 2.533], [4.434, 8.452, 4.52], [3.098, 1.908, 0.424], [6.468, 2.695, 5.577], [8.621, 5.763, 1.78], [5.242, 5.56, 5.74], [3.517, 3.137, 6.814], [8.964, 1.974, 5.388], [9.836, 7.594, 3.379], [4.778, 6.637, 2.453], [9.117, 5.88, 8.453], [6.522, 7.508, 6.109], [3.572, 0.819, 8.291], [8.999, 8.452, 7.498], [10.071, 9.313, 1.5], [4.071, 6.638, 8.309], [1.428, 1.805, 7.506], [2.171, 4.561, 8.88], [0.943, 2.551, 9.97], [5.227, 0.094, 10.149], [6.455, 2.159, 8.597], [8.203, 5.056, 5.598]]}}, "run_times": ["melt and quench on the learned potential PET-MAD-S 1.6, 4 runs (97 to 100 atoms): 4,028 to 4,944 s each on 4 vCPUs (AMD EPYC, Intel Xeon).", "r²SCAN+rVV10 relaxation in VASP, 6 runs (97 to 100 atoms): 232 to 399 s each on 16 vCPUs (AMD EPYC, Intel Xeon).", "r²SCAN response to a field in VASP, 4 runs (97 to 100 atoms): 766 to 1,595 s each on 16 vCPUs (AMD EPYC, Intel Xeon).", "r²SCAN+rVV10 force constants in VASP, 4 runs (97 to 100 atoms): 550 to 874 s each on 16 vCPUs (AMD EPYC, Intel Xeon).", "r²SCAN+rVV10 elastic constants in VASP, 6 runs (97 to 100 atoms): 650 to 1,843 s each on 16 vCPUs (AMD EPYC, Intel Xeon).", "HSE06 levels in VASP, 4 runs (97 to 100 atoms): 132 to 432 s each on 16 vCPUs (AMD EPYC, Intel Xeon).", "r²SCAN optical spectrum in VASP, 4 runs (97 to 100 atoms): 400 to 809 s each on 16 vCPUs (AMD EPYC, Intel Xeon).", "melt and quench on the learned potential PET-MAD-S 1.6 (with VASP's single points, to correct its pressure), 2 runs (97 to 100 atoms): 3,298 to 6,639 s each on 4 vCPUs (AMD EPYC, Intel Xeon)."]}